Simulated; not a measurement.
{"formula": "Mg3Ni6Si5", "space_group": "Pmmn", "property": "Bader charges", "method": {"name": "r²SCAN, with Bader's analysis of the density", "program": "our DFT code", "known_error": "In our tests on over 100 crystals, our DFT code's and VASP's mean charges of an element differed by 0.01 e in the median, and by about 0.3 e at most, in perchlorates, where our DFT code's match a calculation with all the electrons."}, "notes": ["Sites are numbered by element in the order of the structure's list, and are given only where an element's atoms differ by 0.05 e or more.", "A Bader charge is not an oxidation state: in a salt it's usually smaller, and in an alloy it also counts how the atoms share the space.", "Our own script averages the atoms' charges, and gives any maximum of the density on a bond between two like atoms of a non-metal or metalloid to those atoms.", "Electrons between the atoms, as in an electride, count as an atom's unless the density has a maximum there."], "values": {"mean_charges_e": {"Mg": 1.64, "Ni": -0.66, "Si": -0.2}, "charges_of_unlike_sites_e": {"Ni1": -0.54, "Ni2": -0.5, "Ni3": -0.75, "Ni4": -0.71, "Si1": -0.18, "Si2": -0.14, "Si3": -0.26}, "mean_basin_volumes_Å3": {"Mg": 5.4, "Ni": 14.3, "Si": 15.9}}, "structure": {"origin_choice": 2, "cell": {"a": 3.839, "b": 11.654, "c": 8.116}, "sites": [["Mg", "2a", 0.25, 0.25, 0.2344], ["Mg", "4e", 0.25, 0.5589, 0.2418], ["Ni", "2b", 0.25, 0.75, 0.0263], ["Ni", "2b", 0.25, 0.75, 0.4099], ["Ni", "4e", 0.25, 0.0895, 0.9899], ["Ni", "4e", 0.25, 0.5614, 0.5772], ["Si", "2a", 0.25, 0.25, 0.8068], ["Si", "4e", 0.25, 0.1342, 0.5327], ["Si", "4e", 0.25, 0.5895, 0.8585]], "relaxed_in": "r²SCAN", "starting_structure": "a calculated one from the Alexandria database"}, "ground_state": {"method": "r²SCAN", "program": "our DFT code", "energy_above_hull_meV_per_atom": 47, "magnetic_order": "none"}, "run_times": {"this_property": ["Our DFT code, r²SCAN single point with Bader charges (28 atoms, 264 k-points): 78 s on 16 vCPUs (Intel Xeon)."]}}